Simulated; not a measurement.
{"material": "HfO2 with Ba on 3.12% of the cation sites and compensating vacancies on 1.56% of the O sites, stress-free", "wanted": "its permittivity, stiffness and piezoelectric constants", "series": ["Fluorite oxides with 1 Ba on cation sites and 1 anion vacancy, in a cell of 32 formula units, stress-free: the host changes", "HfO2 with 1 X on cation sites and 1 anion vacancy, in a cell of 32 formula units, stress-free: the element X changes", "HfO2 with n Ba on cation sites and n anion vacancies, in a cell of 32 formula units, stress-free: the number n changes"], "method": "Plane-wave PAW DFT in our DFT code, at 0 K, in a neutral periodic cell of 32 formula units, Hf31BaO63, with a smooth cutoff centred at 570 eV (510 in HSE06). Structures were searched with the learned potential PET-MAD, and relaxed on the forces of r²SCAN+rVV10. The cations are in one fixed quasi-random arrangement. Vacancies and guest anions are on the lowest sites that a search of each stress-free phase found. The search for the tetragonal phase leans against forms in which Hf and Zr lose their eighth bond, so such a form can lie lower. The cell's edges are relaxed and its angles held, but for the monoclinic one. Values in r²SCAN, PBEsol, LDA and HSE06 are each relaxed again in that functional, on its own lattice. Gaps are between the last filled and the first empty level on four k-points that include Γ, after a search for lower electronic states. Optical permittivities and Born charges are by perturbation theory, on k-points that our DFT code refines. The ions' harmonic response, the stiffness and the Berry phases are by finite differences on the k-point (¼, ¼, ¼), and in HSE06 on those four points.", "definitions": "Permittivities are relative and at fixed strain, stiffnesses are at fixed field, and piezoelectric constants are the proper ones. All are those of one domain, with no part from moving walls, hopping defects or a change of phase. Axes 1, 2 and 3 are x, y and z, which lie along or near each cell's a, b and c. In the polar phase a is the long axis, and c points along the polarisation as counted from the fluorite structure. The tetragonal phase has a cell like the fluorite's, and its fourfold axis is that of its largest shift, which is usually a. d33f is along c, with the plane across it clamped. A mean is a third of the trace. The effective polar frequency is that at which one vibration with all the Born charges' strength would give the ions' part of the permittivity. The shifts are means along axis 3, for a field or a strain along it, and linearity is tested only there. Coordinations are Hoppe's effective ones.", "known_errors": ["Mean errors of r²SCAN+rVV10 against measurements at room temperature, with marks that were set beforehand: monoclinic and polar fluorites' static permittivity, 17% on 4 values (mark 25%); bulk yttria-stabilised zirconia's static permittivity, 21% on 4 values (mark 20%) and 44% on 1 change with doping, which misses; doped tetragonal and cubic films' static permittivity, 41% on 6 values (mark 25%), which misses; yttria-stabilised zirconia's optical permittivity, 9% on 1 value (mark 10%).", "For HfO2 and its alloys alone, the sizes were off by these amounts: static permittivity −31 to +145% (8 values).", "For ZrO2 and its alloys alone, the sizes were off by these amounts: static permittivity −11 to +27% (6 values); optical permittivity +9% (1 value).", "Laboratories differ by up to about half on these permittivities. Stiffnesses, piezoelectric constants, strained films and uncompensated vacancies weren't checked against measurements.", "Against denser k-meshes, in one or two doped cells, the semilocal permittivities, stiffnesses and e33 moved by 0.2% at most, and the shears' e by under 2%, but the one k-point splits tetragonal HfO2's two equal principal values by up to 6%.", "In 16 polar cells VASP, along our DFT code's patterns of shifts, differed on average by 2.9% in the ions' part of ε33, 3.7% in e33 and 0.6% in C33.", "In 3 doped hafnias, the standard deviation between two or three quasi-random arrangements was 0 to 2% in the monoclinic phase's mean static permittivity, 1 to 5% in the polar one's, 18 to 39% in the tetragonal one's and 7 to 43% in e33.", "In 5 doped zirconias, the standard deviation between two or three quasi-random arrangements was 0 to 1% in the monoclinic phase's mean static permittivity, 1 to 10% in the polar one's, 2 to 7% in the tetragonal one's and 3 to 32% in e33."], "doubts": ["Some of these results are doubtful; see the notes after them."], "phases": {"polar orthorhombic (Pca2₁)": {"mean_static_permittivity": {"r²SCAN+rVV10": 21.3, "r²SCAN": 22.0, "PBEsol": 22.6, "LDA": 21.4, "HSE06": 21.3}, "static_permittivity_11_22_33": {"r²SCAN+rVV10": [19.2, 22.3, 22.3], "r²SCAN": [19.8, 23.3, 23.0], "PBEsol": [20.5, 24.2, 23.2], "LDA": [19.4, 22.9, 21.9], "HSE06": [19.1, 22.3, 22.5]}, "mean_optical_permittivity": {"r²SCAN+rVV10": 4.71, "r²SCAN": 4.68, "PBEsol": 5.11, "LDA": 5.14, "HSE06": 4.4}, "e33_C_per_m2": {"r²SCAN+rVV10": -1.41, "r²SCAN": -1.29, "PBEsol": -1.35, "LDA": -1.51, "HSE06": -1.31}, "e31_C_per_m2": {"r²SCAN+rVV10": -1.59, "r²SCAN": -1.89, "PBEsol": -1.56, "LDA": -1.27, "HSE06": -1.93}, "e32_C_per_m2": {"r²SCAN+rVV10": -1.61, "r²SCAN": -1.62, "PBEsol": -1.56, "LDA": -1.54, "HSE06": -1.58}, "e15_C_per_m2": {"r²SCAN+rVV10": -0.25, "r²SCAN": -0.33, "PBEsol": -0.25, "LDA": -0.17, "HSE06": -0.35}, "e24_C_per_m2": {"r²SCAN+rVV10": 0.55, "r²SCAN": 0.53, "PBEsol": 0.59, "LDA": 0.62, "HSE06": 0.44}, "d33_pm_per_V": {"r²SCAN+rVV10": -2.1, "r²SCAN": -1.5, "PBEsol": -2.0, "LDA": -2.7, "HSE06": -1.6}, "d31_pm_per_V": {"r²SCAN+rVV10": -2.5, "r²SCAN": -3.9, "PBEsol": -2.6, "LDA": -1.3, "HSE06": -4.2}, "d32_pm_per_V": {"r²SCAN+rVV10": -2.6, "r²SCAN": -2.5, "PBEsol": -2.7, "LDA": -2.7, "HSE06": -2.2}, "d15_pm_per_V": {"r²SCAN+rVV10": -2.7, "r²SCAN": -3.9, "PBEsol": -2.9, "LDA": -1.8, "HSE06": -4.3}, "d24_pm_per_V": {"r²SCAN+rVV10": 5.8, "r²SCAN": 5.7, "PBEsol": 6.7, "LDA": 6.7, "HSE06": 4.7}, "d33f_pm_per_V": {"r²SCAN+rVV10": -3.72, "r²SCAN": -3.37, "PBEsol": -3.71, "LDA": -4.02, "HSE06": -3.4}, "C11_C22_C33_GPa": {"r²SCAN+rVV10": [387, 378, 381], "r²SCAN": [362, 378, 383], "PBEsol": [369, 362, 365], "LDA": [406, 378, 376], "HSE06": [354, 385, 388]}, "C23_C13_C12_GPa": {"r²SCAN+rVV10": [123, 112, 144], "r²SCAN": [122, 103, 133], "PBEsol": [120, 111, 139], "LDA": [127, 127, 158], "HSE06": [122, 99, 130]}, "C44_C55_C66_GPa": {"r²SCAN+rVV10": [95, 92, 127], "r²SCAN": [93, 85, 122], "PBEsol": [88, 85, 119], "LDA": [93, 94, 129], "HSE06": [95, 83, 121]}, "Hill_bulk_and_shear_moduli_GPa": {"r²SCAN+rVV10": [211, 112], "r²SCAN": [204, 109], "PBEsol": [204, 105], "LDA": [220, 112], "HSE06": [203, 109]}, "gap_eV": {"r²SCAN+rVV10": 4.49, "r²SCAN": 4.52, "PBEsol": 3.93, "LDA": 3.9, "HSE06": 5.57}, "lattice_constants_A": {"r²SCAN+rVV10": [5.253, 5.019, 5.071], "r²SCAN": [5.269, 5.033, 5.088], "PBEsol": [5.249, 5.02, 5.069], "LDA": [5.202, 4.979, 5.023], "HSE06": [5.267, 5.039, 5.09]}, "what_explains_them_in_r²SCAN+rVV10": {"volume_per_cation_site_A3": 33.42, "density_g_per_cm3": 10.369, "by_element": {"Ba": {"coordination": 6.9, "bond_A": 2.59, "bader_charge_e": 1.53, "mean_born_charge_e": 2.86, "shift_against_O_pm_per_MV_per_cm": 0.48, "shift_against_O_pm_per_percent_of_strain": -1.7}, "Hf": {"coordination": 6.7, "bond_A": 2.129, "bader_charge_e": 2.73, "mean_born_charge_e": 5.18, "shift_against_O_pm_per_MV_per_cm": 0.73, "shift_against_O_pm_per_percent_of_strain": -1.03}, "O": {"coordination": 3.3, "bond_A": 2.129, "bader_charge_e": -1.37, "mean_born_charge_e": -2.6}}, "largest_shear_stress_that_the_held_shape_leaves_GPa": 0.3, "anions'_mean_polar_shift_A": 0.289, "vacancies'_and_guest_anions'_sites": [{"what": "anion vacancy", "bonded_sites": ["Ba", "Hf", "Hf"], "nearest_dopant_A": 2.0}], "effective_polar_frequency_per_cm": 304, "ions'_part_of_the_permittivity_33": {"linear": 17.6, "between fields of ±1 MV/cm": 17.6}, "with_the_ions_clamped": {"e33_C_per_m2": 0.58, "C33_GPa": 438}, "ions'_part_of_e33_C_per_m2": {"linear": -1.99, "between strains of ±0.5%": -1.99}}}, "tetragonal (P4₂/nmc)": {"mean_static_permittivity": {"r²SCAN+rVV10": 34.0, "r²SCAN": 35.2, "PBEsol": 36.1, "LDA": 34.6, "HSE06": 33.9}, "static_permittivity's_principal_values": {"r²SCAN+rVV10": [26.8, 30.7, 44.5], "r²SCAN": [27.3, 32.9, 45.6], "PBEsol": [28.3, 33.5, 46.4], "LDA": [27.7, 31.1, 45.1], "HSE06": [26.7, 32.5, 42.4]}, "mean_optical_permittivity": {"r²SCAN+rVV10": 4.74, "r²SCAN": 4.72, "PBEsol": 5.15, "LDA": 5.17, "HSE06": 4.43}, "Hill_bulk_and_shear_moduli_GPa": {"r²SCAN+rVV10": [175, 43]}, "gap_eV": {"r²SCAN+rVV10": 4.81, "r²SCAN": 4.82, "PBEsol": 4.27, "LDA": 4.26, "HSE06": 6.0}, "lattice_constants_A": {"r²SCAN+rVV10": [5.103, 5.091, 5.128], "r²SCAN": [5.117, 5.104, 5.143], "PBEsol": [5.099, 5.088, 5.125], "LDA": [5.054, 5.044, 5.078], "HSE06": [5.115, 5.104, 5.14]}, "share_of_Hf_and_Zr_with_eight_bonds_of_those_that_vacancies_allow": {"r²SCAN+rVV10": 0.55, "r²SCAN": 0.48, "PBEsol": 0.55, "LDA": 0.55, "HSE06": 0.55}, "what_explains_them_in_r²SCAN+rVV10": {"volume_per_cation_site_A3": 33.31, "density_g_per_cm3": 10.405, "by_element": {"Ba": {"coordination": 8.4, "bond_A": 2.626, "bader_charge_e": 1.54, "mean_born_charge_e": 2.79, "shift_against_O_pm_per_MV_per_cm": 0.57}, "Hf": {"coordination": 6.7, "bond_A": 2.137, "bader_charge_e": 2.73, "mean_born_charge_e": 5.24, "shift_against_O_pm_per_MV_per_cm": 0.91}, "O": {"coordination": 3.4, "bond_A": 2.141, "bader_charge_e": -1.37, "mean_born_charge_e": -2.62}}, "largest_shear_stress_that_the_held_shape_leaves_GPa": 1.8, "anions'_mean_tetragonal_shift_along_a_b_c_A": [0.15, 0.02, 0.17], "vacancies'_and_guest_anions'_sites": [{"what": "anion vacancy", "bonded_sites": ["Ba", "Hf", "Hf", "Hf"], "nearest_dopant_A": 2.1}], "effective_polar_frequency_per_cm": 229, "ions'_part_of_the_permittivity_33": {"linear": 23.0, "between fields of ±1 MV/cm": 23.0}}}, "monoclinic (P2₁/c)": {"mean_static_permittivity": {"r²SCAN+rVV10": 17.6, "r²SCAN": 18.0, "PBEsol": 18.6, "LDA": 17.7, "HSE06": 17.4}, "static_permittivity's_principal_values": {"r²SCAN+rVV10": [14.6, 18.7, 19.5], "r²SCAN": [15.0, 19.1, 19.9], "PBEsol": [15.4, 19.7, 20.7], "LDA": [14.6, 18.8, 19.8], "HSE06": [14.8, 18.3, 19.0]}, "mean_optical_permittivity": {"r²SCAN+rVV10": 4.57, "r²SCAN": 4.53, "PBEsol": 4.94, "LDA": 4.97, "HSE06": 4.25}, "Hill_bulk_and_shear_moduli_GPa": {"r²SCAN+rVV10": [178, 99]}, "gap_eV": {"r²SCAN+rVV10": 4.57, "r²SCAN": 4.58, "PBEsol": 3.97, "LDA": 3.94, "HSE06": 5.67}, "lattice_constants_A": {"r²SCAN+rVV10": [5.265, 5.09, 5.212], "r²SCAN": [5.3, 5.116, 5.212], "PBEsol": [5.279, 5.1, 5.202], "LDA": [5.22, 5.049, 5.168], "HSE06": [5.311, 5.132, 5.203]}, "what_explains_them_in_r²SCAN+rVV10": {"angles_deg": [90.0, 90.0, 99.0], "volume_per_cation_site_A3": 34.49, "density_g_per_cm3": 10.048, "by_element": {"Ba": {"coordination": 5.7, "bond_A": 2.538, "bader_charge_e": 1.53, "mean_born_charge_e": 2.89, "shift_against_O_pm_per_MV_per_cm": 0.6}, "Hf": {"coordination": 6.6, "bond_A": 2.124, "bader_charge_e": 2.72, "mean_born_charge_e": 5.12, "shift_against_O_pm_per_MV_per_cm": 0.52}, "O": {"coordination": 3.4, "bond_A": 2.126, "bader_charge_e": -1.36, "mean_born_charge_e": -2.57}}, "largest_shear_stress_that_the_held_shape_leaves_GPa": 0.4, "vacancies'_and_guest_anions'_sites": [{"what": "anion vacancy", "bonded_sites": ["Ba", "Hf", "Hf"], "nearest_dopant_A": 2.1}], "effective_polar_frequency_per_cm": 338, "ions'_part_of_the_permittivity_33": {"linear": 14.0, "between fields of ±1 MV/cm": 14.0}}}}, "changes": {"from": "HfO2, stress-free", "the polar phase's mean static permittivity": {"r²SCAN+rVV10": 0.4, "r²SCAN": 0.4, "PBEsol": 0.3, "LDA": 0.3, "HSE06": 0.5, "methods_agree_on_the_sign": "yes"}, "the polar phase's e33, in C/m²": {"r²SCAN+rVV10": -0.01, "r²SCAN": -0.02, "PBEsol": -0.01, "LDA": -0.04, "HSE06": -0.01, "methods_agree_on_the_sign": "too close to tell"}, "the polar phase's d33 with its plane clamped, in pm/V": {"r²SCAN+rVV10": -0.3, "r²SCAN": -0.27, "PBEsol": -0.29, "LDA": -0.38, "HSE06": -0.29, "methods_agree_on_the_sign": "yes"}, "the tetragonal phase's mean static permittivity": {"r²SCAN+rVV10": -45.6, "r²SCAN": -86.9, "PBEsol": -49.3, "LDA": -21.6, "HSE06": -47.4, "methods_agree_on_the_sign": "yes"}, "the monoclinic phase's mean static permittivity": {"r²SCAN+rVV10": 0.3, "r²SCAN": 0.4, "PBEsol": 0.4, "LDA": 0.2, "HSE06": 0.4, "methods_agree_on_the_sign": "too close to tell"}}, "r²SCAN+rVV10_structure_of_the_polar_phase": {"cell_A": [[10.506, 0.0, 0.0], [0.0, 10.038, 0.0], [0.0, 0.0, 10.141]], "fractional_positions": {"Ba": "0.0081 0.0338 0.0115", "Hf": "0.9801 0.9892 0.5016; 0.0132 0.7603 0.7551; 0.0139 0.7561 0.2492; 0.9824 0.4830 0.9974; 0.9808 0.4960 0.5026; 0.0158 0.2605 0.7394; 0.0099 0.2668 0.2709; 0.7672 0.9875 0.7480; 0.7633 0.9875 0.2501; 0.7388 0.7610 0.0016; 0.7326 0.7585 0.5005; 0.7653 0.4887 0.7508; 0.7642 0.4914 0.2478; 0.7263 0.2559 0.9991; 0.7277 0.2551 0.4979; 0.4830 0.9867 0.9995; 0.4808 0.9873 0.5007; 0.5178 0.7570 0.7509; 0.5156 0.7574 0.2500; 0.4883 0.4941 0.9985; 0.4823 0.4908 0.4977; 0.5171 0.2561 0.7469; 0.5135 0.2563 0.2494; 0.2645 0.9845 0.7525; 0.2647 0.9854 0.2545; 0.2345 0.7532 0.9987; 0.2293 0.7575 0.5012; 0.2662 0.4929 0.7455; 0.2644 0.4904 0.2466; 0.2532 0.2635 0.9876; 0.2352 0.2557 0.4964", "O": "0.8644 0.8514 0.8710; 0.8801 0.8506 0.6243; 0.8668 0.8540 0.3786; 0.8731 0.8398 0.1334; 0.9333 0.5834 0.8201; 0.8137 0.5889 0.5705; 0.9312 0.5857 0.3206; 0.8143 0.5802 0.0651; 0.8676 0.3448 0.8751; 0.8805 0.3557 0.6233; 0.8630 0.3549 0.3778; 0.8875 0.3443 0.1264; 0.9308 0.0894 0.7760; 0.8073 0.0821 0.5520; 0.9354 0.0859 0.3063; 0.7907 0.0916 0.0760; 0.6162 0.8937 0.8772; 0.6300 0.8932 0.6252; 0.6142 0.8921 0.3759; 0.6291 0.8938 0.1261; 0.6825 0.6574 0.8182; 0.5639 0.6590 0.5678; 0.6822 0.6575 0.3194; 0.5675 0.6594 0.0707; 0.6164 0.3943 0.8727; 0.6315 0.3931 0.6240; 0.6138 0.3936 0.3737; 0.6329 0.3921 0.1249; 0.6796 0.1569 0.8178; 0.5617 0.1577 0.5689; 0.6782 0.1591 0.3185; 0.5494 0.1631 0.0651; 0.3707 0.8512 0.8767; 0.3801 0.8532 0.6274; 0.3657 0.8504 0.3773; 0.3858 0.8558 0.1258; 0.4327 0.5901 0.8194; 0.3156 0.5891 0.5683; 0.4302 0.5859 0.3153; 0.3156 0.5827 0.0673; 0.3727 0.3577 0.8676; 0.3832 0.3526 0.6202; 0.3633 0.3533 0.3696; 0.3858 0.3563 0.1205; 0.4257 0.0923 0.8234; 0.3121 0.0870 0.5697; 0.4301 0.0874 0.3203; 0.2922 0.0852 0.0687; 0.1286 0.8819 0.8708; 0.1279 0.8967 0.6252; 0.1143 0.8932 0.3777; 0.1454 0.8699 0.1371; 0.1801 0.6521 0.8202; 0.0645 0.6600 0.5736; 0.1821 0.6544 0.3258; 0.0701 0.6413 0.0768; 0.1215 0.3911 0.8754; 0.1344 0.3934 0.6229; 0.1163 0.3998 0.3764; 0.1306 0.3536 0.1221; 0.1751 0.1539 0.8260; 0.0615 0.1676 0.5528; 0.1786 0.1575 0.3147"}}, "notes_on_the_results": {"doubts": ["In every method the tetragonal cell has distorted with the cell's own period, and only 48 to 55% of the Hf and Zr that could have eight bonds keep them. That can halve its permittivity."]}, "run_times": ["one phase's search with PET-MAD, and its r²SCAN+rVV10 relaxations in our DFT code, 3 runs (95 atoms): 402 to 1,576 s each on 4 vCPUs (AMD EPYC).", "one phase's search with PET-MAD, and its r²SCAN+rVV10 relaxations in our DFT code, 3 runs (95 atoms): 606 to 2,092 s each on 8 vCPUs (AMD EPYC).", "r²SCAN+rVV10 relaxations and responses to fields and strains, for 3 phases, in our DFT code (95 atoms): 5,031 s on 8 vCPUs (AMD EPYC).", "the phases relaxed again in r²SCAN, in our DFT code, with steps from PET-MAD (95 atoms): 217 s on 4 vCPUs (AMD EPYC).", "r²SCAN relaxations and responses to fields and strains, for 3 phases, in our DFT code (95 atoms): 2,603 s on 8 vCPUs (AMD EPYC).", "the phases relaxed again in PBEsol, in our DFT code, with steps from PET-MAD (95 atoms): 160 s on 4 vCPUs (AMD EPYC).", "PBEsol relaxations and responses to fields and strains, for 3 phases, in our DFT code (95 atoms): 1,931 s on 8 vCPUs (AMD EPYC).", "the phases relaxed again in LDA, in our DFT code, with steps from PET-MAD (95 atoms): 169 s on 4 vCPUs (AMD EPYC).", "LDA relaxations and responses to fields and strains, for 3 phases, in our DFT code (95 atoms): 1,708 s on 8 vCPUs (AMD EPYC).", "HSE06 relaxations and responses to fields and strains, for 3 phases, in our DFT code (95 atoms): 492 s on one H200."]}